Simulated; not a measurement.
{"formula": "LiAgThTe3", "space_group": "Cmcm", "property": "electric field gradients and quadrupole couplings", "method": {"name": "r²SCAN+rVV10", "program": "dft", "known_error": "In our tests on 74 crystals, 83 quadrupole couplings of various elements lay typically 10% from the measured ones, and within 25% four times in five, though small ones can be far off."}, "notes": ["The gradients are for atoms at rest. Vzz is the tensor's principal value of largest size. A coupling is the size of eQVzz/h, for the isotope's tabulated quadrupole moment Q (Stone, IAEA, INDC(NDS)-0833, 2021). A site's number counts its element's sites in the structure's order.", "Spin–orbit coupling is left out, which can move the gradients at and beside Th and Te. In our tests it moved some heavy elements' by next to nothing, and Bi's in Bi₂Se₃ by over half.", "We haven't compared a gradient at Th with measurement, so the known error doesn't cover it.", "The remaining notes are on the crystal's structure and ground state.", "r²SCAN+rVV10 puts Cu's and Ag's filled d levels too high, so such a compound's gap is typically 0.6 to 1.1 eV too narrow, and can close."], "caution": "The crystal's structure or ground state is in some doubt; see the notes after the results.", "values": {"sites": {"Li": {"Vzz_1e21_V_per_m2": 0.064, "asymmetry": 0.22, "Vzz_axis": "along b", "isotope": "7Li", "quadrupole_coupling_size_MHz": 0.062, "highest_NQR_line_MHz": 0.031}, "Ag": {"Vzz_1e21_V_per_m2": -0.37, "asymmetry": 0.73}, "Th": {"Vzz_1e21_V_per_m2": 8.7, "asymmetry": 0.24, "isotope": "229Th", "quadrupole_coupling_size_MHz": 654, "highest_NQR_line_MHz": 194}, "Te1": {"Vzz_1e21_V_per_m2": -12.6, "asymmetry": 0.24}, "Te2": {"Vzz_1e21_V_per_m2": 16.5, "asymmetry": 0.17}}}, "structure": {"cell": {"a": 4.356, "b": 14.465, "c": 11.462}, "sites": [["Li", "4c", 0, 0.2047, 0.25], ["Ag", "4c", 0, 0.5209, 0.25], ["Th", "4a", 0, 0, 0], ["Te", "4c", 0, 0.9004, 0.25], ["Te", "8f", 0, 0.3536, 0.5673]], "relaxed_in": "r²SCAN+rVV10", "starting_structure": "a calculated one from the Open Quantum Materials Database"}, "ground_state": {"method": "r²SCAN+rVV10", "program": "dft", "energy_above_hull_meV_per_atom": 45, "magnetic_order": "none"}, "notes_on_the_results": {"notes": ["The remaining notes are on the crystal's structure and ground state.", "The crystal's relaxation moved far from the starting structure.", "The crystal's strongest bonds, judged by their lengths, formed layers before its relaxation, and now form a three-dimensional network."]}, "run_times": {"this_property": ["r²SCAN+rVV10 single point with electric field gradients (12 atoms, 120 k-points): 27 s on 4 vCPUs (Intel Xeon)."]}}